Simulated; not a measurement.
{"film": "amorphous In–Ga oxide (In:Ga = 3:1)", "defect": "one added H", "series": "Added H atoms in amorphous In–Ga oxide (In:Ga = 3:1), from site to site", "method": "Plane-wave PAW DFT in our DFT code, at the one k-point (¼, ¼, ¼) and at the film's own fixed lattice. r²SCAN found the structures, with the middle of a smooth cutoff at 330 eV in the searches and then at 540 eV. HSE06, DD-PBE0 and HISS are single points at those structures, at 510 eV. DD-PBE0 has 1/ε∞ = 0.255 of exact exchange, by the film's calculated ε∞, and HISS is a double range-separated hybrid. An even number of electrons was relaxed without spin, and then tested for a lower magnetic state in r²SCAN, but in the hybrids only at saddles with a narrow gap. \"HSE06, relaxed\" is no single point, but has each structure converged again in HSE06. At each charge DFT relaxed starting structures about the site, and for a full shell that stayed there a learned potential proposed more. The lowest form at the site was taken, which needn't be the lowest in the cell. Where hops were searched, it then settled, step by step, into any lower minimum that it reaches with its electrons kept, either over less than 0.2 eV or, if that minimum is no hop away, by a way no higher than its lowest hop. Values are for the settled form unless they say otherwise. H was searched throughout one sphere, of radius 3.5 Å about an O, so its forms lie at different places. At +1 it's a hydroxyl. At −1 it was searched as H⁻ on metal, and separately as a hydroxyl beside two electrons that metals trap within 4.2 Å of the H, and a level takes the lower of those in each method unless it says otherwise. That second search mostly began by drawing two metals together as the O between them made way. It had no learned potential, hops or settling, so how fast its form arises is unknown, and charge 0 wasn't started from it. A hop moves an O or H by over 1.5 Å to another site, or changes what an H is bonded to. It keeps any trapped electrons at every minimum and saddle on its way, and in r²SCAN has a barrier back of at least 0.15 eV. Its barrier is r²SCAN's highest saddle over the start, with no zero-point energy or correction for images. Where it has several, those within 0.1 eV of that one were tested too, and some lower ones, as where its prefactor is large. Its rate adds the waiting time over any of them that lengthens the wait by a quarter or more in some method. An untested one may still be the slowest. A rate is along that one way, and counts no time in any minimum but the start. A hop's end may fall further. A single hop may be undone, so these aren't the activation energies of diffusion. Climbing-image nudged elastic bands (NEBs) ran towards the likeliest neighbouring minima. A saddle was sought at each hump, and any that converged was relaxed down both sides, until saddles, or NEBs with no hump, joined the two ends, or a few rounds had run. The lowest hops found are given, with each sort of end in turn. Rates are from harmonic transition-state theory with quantum modes and no thermal expansion, times Skodje and Truhlar's tunnelling factor for a parabolic barrier. A prefactor is one saddle's rate divided by exp(−barrier/kT), so it includes the zero-point energy, which the barrier leaves out. Every method's rate has r²SCAN's prefactor, in which any other mode within 15 cm⁻¹ of zero counts as 15. The modes are the whole cell's, at the lower cutoff. Structures and charges are r²SCAN's. In, Ga and Zn count as bonded to O within 2.65, 2.35 and 2.5 Å, and to H within 2.45, 2.2 and 2.25. A bond to O is broken or made if it passes that by 0.15 Å on both sides. Coordinates are in Å from the O, the vacant site, the H or the middle of two H.", "film's_making": "The film is modelled by 8 cubic, periodic and stoichiometric cells of 180 atoms, with no surface and no hydrogen of their own. A learned potential cooled each from a melt, at 10 K/ps from 1,900 to 700 K, at no pressure. r²SCAN relaxed the cells to zero pressure, though a cube keeps a shear stress of about 1 GPa, and aged them: it put a vacancy (neutral, and +2) or a proton at each O, or a hydride beside each metal atom, relaxed, undid that and relaxed again, and kept any form that was over 0.04 eV lower with no O–O or metal–metal bond. A wider search can still find lower ones. A sputtered or ALD film isn't made so, and its structure may differ.", "known_errors": "At 34 sites r²SCAN's search was repeated with twice the effort and another seed. Of their 50 lowest barriers, 37 stayed within 0.05 eV. The rest moved by a median of 24%, and three several-fold, mostly as the defect began in another form. At the full cutoff and with opposite finite differences, 12 hops' r²SCAN prefactors moved by 0.08 of a decade (root mean square; 20%), but the harmonic approximation itself wasn't tested. Converged again in cells eight times as large, in r²SCAN at the lower cutoff, 61 barriers moved by 0.10 eV (root mean square; 12% of their mean), and most where the defect rearranges the film widely. Nine more had saddles whose filled level lay over r²SCAN's conduction edge or within 0.3 eV of it, and at least four of those ionised. Even with their electrons kept at the defect, the nine fell by 25% on average (17% in HSE06 at those structures), and two by over 75%. At the same structures, 31 r²SCAN barriers differed in VASP by 0.05 eV (root mean square; 6%). Against the RPA at the same structures, 36 barriers of defects with H were on average 12% lower in r²SCAN, and 7 to 8% in HSE06 and DD-PBE0, while HISS's scattered by 12%. For 24 of bare vacancies, the root mean square difference was 5% in HSE06 and DD-PBE0, 10% in r²SCAN and 14% in HISS. ", "lab_check": "We found no measurement of single hops in a film, or of H⁻'s, so only H⁺'s long-range diffusion was tested. For H⁺ in crystalline In₂O₃, HSE06's diffusivity at 450 °C was 6 times the measured one, within our bar of 30 times, but its activation energy was 44% (0.21 eV) too high, which misses our bar of 25%. In amorphous InGaZnO₄, HSE06's diffusivity (a geometric mean of eight cells) was off from four measured ones by a factor of 12 (from the logarithms' root mean square), within the bar of 30, being about 12 times too low at 100 °C and 19 times too high at 400. Its activation energy was 54% (0.44 eV) over the slope through those four, which misses the bar of 25%, and the other methods' were 46 to 68% over. The search was widened after the first comparison, in which HSE06 had a factor of 14 and 61%. The four are from one study, by way of a later paper's figure, of films rich in H whose ratio we took to be 1:1:1, and don't lie on one line: deuterium's slope up to 200 °C is 0.89 eV, and H's from 300 °C is 1.29. In crystalline ZnO, where we set no bar as measured slopes disagree, HSE06's diffusivity at 300 °C was about 85 times two measured ones, which traps may lower. Models of films' anneals and transistors' drift that were built on like calculations have missed their tests against measurements.", "cell": {"atoms": "In54 Ga18 O108", "side_Å": 13.28, "film's_density_g/cm³": 6.51}, "site": "cell 6, site 129, an O that was chosen at random, apart from its cell's others", "charges": [{"charge": "+1", "start": {"hydrogen_is": "a hydroxyl", "hydrogen": [{"nearest_O_Å": 0.977, "next_O_Å": 1.97, "between_those_O_Å": 2.94, "nearest_O's_metals": "In at 2.24 Å (6 O), In at 2.40 Å (6 O), In at 2.47 Å (6 O)", "Bader_charge_e": 0.56}]}, "search": "20 relaxations at neighbouring places, 24 NEBs and 35 saddles, after pooling with another search in this cell", "hops": [{"hop": "the proton moves to another O", "saddles_on_the_way": 1, "H_moves_Å": [1.84], "film's_change": {"furthest_move": "O by 0.56 Å", "move_over_0.5_Å": "2 O", "bonds_made": "1 In–O"}, "saddle": {"its_unstable_mode_moves_most": "H", "hydrogen": [{"nearest_O_Å": 0.98, "next_O_Å": 2.21, "between_those_O_Å": 2.83, "nearest_O's_metals": "In at 2.15 Å (5 O), In at 2.19 Å (5 O), In at 2.32 Å (6 O)", "Bader_charge_e": 0.58}], "atoms_within_3.5_Å_of_the_moving_H_xyz": "H 0.00 0.00 0.00; O -0.29 0.70 -0.62; O 1.57 0.44 1.50; O 0.76 -2.00 0.68; In 1.59 0.59 -1.66; In -0.11 -0.70 2.27; O -1.92 -0.99 1.03; In -1.20 2.20 0.70; In -2.32 -0.27 -1.20; O -1.41 1.12 2.57; O 0.37 -0.43 -3.15; In 2.86 -1.25 1.01; O -3.02 1.30 -0.02; In -0.08 -3.26 -0.90; O -1.61 -2.18 -2.02; O 3.20 -0.63 -1.19", "imaginary_wavenumber_cm⁻¹": 95}, "end": {"hydrogen_is": "a hydroxyl", "hydrogen": [{"nearest_O_Å": 0.99, "next_O_Å": 1.73, "between_those_O_Å": 2.71, "nearest_O's_metals": "In at 2.24 Å (5 O), In at 2.28 Å (6 O), In at 2.32 Å (6 O)", "Bader_charge_e": 0.57}]}, "end_over_the_start_eV": {"r²SCAN": 0.29, "HSE06": 0.3, "DD-PBE0": 0.3, "HISS": 0.31, "HSE06, relaxed": 0.29}, "barrier_eV": {"r²SCAN": 0.79, "HSE06": 0.81, "DD-PBE0": 0.81, "HISS": 0.86, "HSE06, relaxed": 0.81}, "barrier's_range_across_methods": {"eV": 0.08, "percent_of_their_mean": 9}, "zero-point_change_eV": -0.01, "rates": {"100 °C": {"prefactor_THz": 12.0, "log10_of_the_rate_per_second": {"r²SCAN": 2.5, "HSE06": 2.2, "DD-PBE0": 2.1, "HISS": 1.4, "HSE06, relaxed": 2.2}, "range_in_decades": 1.0, "H's_rate_over_D's": 1.1}, "250 °C": {"prefactor_THz": 12.0, "log10_of_the_rate_per_second": {"r²SCAN": 5.5, "HSE06": 5.3, "DD-PBE0": 5.2, "HISS": 4.8, "HSE06, relaxed": 5.3}, "range_in_decades": 0.7, "H's_rate_over_D's": 1.1}, "400 °C": {"prefactor_THz": 11.0, "log10_of_the_rate_per_second": {"r²SCAN": 7.2, "HSE06": 7.0, "DD-PBE0": 7.0, "HISS": 6.6, "HSE06, relaxed": 7.0}, "range_in_decades": 0.6, "H's_rate_over_D's": 1.0}}}, {"hop": "the proton moves to another O", "saddles_on_the_way": 1, "H_moves_Å": [2.07], "film's_change": {"furthest_move": "O by 0.51 Å", "move_over_0.5_Å": "1 O", "bonds_broken": "1 Ga–O", "bonds_made": "1 In–O"}, "saddle": {"its_unstable_mode_moves_most": "H", "hydrogen": [{"nearest_O_Å": 1.217, "next_O_Å": 1.25, "between_those_O_Å": 2.44, "nearest_O's_metals": "In at 2.12 Å (6 O), In at 2.24 Å (6 O), In at 2.34 Å (6 O)", "Bader_charge_e": 0.59}], "atoms_within_3.5_Å_of_the_moving_H_xyz": "H 0.00 0.00 0.00; O 0.19 -0.44 -1.12; O -0.44 0.17 1.16; In -1.72 -1.21 -0.62; In 1.64 1.11 1.56; O 1.82 1.78 -0.68; In 1.57 -2.15 -0.32; O -0.32 -2.65 0.41; O 2.19 -0.95 1.34; In 1.89 0.40 -2.31; In -1.00 -1.89 2.23; In 0.10 2.93 -1.03; In -1.45 1.69 2.51; O 0.29 2.75 1.94; O -0.96 1.79 -2.72; O -3.05 0.10 -1.64; O -2.81 -1.81 1.04", "imaginary_wavenumber_cm⁻¹": 1078}, "end": {"hydrogen_is": "a hydroxyl", "hydrogen": [{"nearest_O_Å": 0.98, "next_O_Å": 1.92, "between_those_O_Å": 2.71, "nearest_O's_metals": "In at 2.18 Å (6 O), In at 2.22 Å (6 O), In at 2.43 Å (6 O)", "Bader_charge_e": 0.58}]}, "end_over_the_start_eV": {"r²SCAN": 0.63, "HSE06": 0.62, "DD-PBE0": 0.62, "HISS": 0.6, "HSE06, relaxed": 0.6}, "barrier_eV": {"r²SCAN": 0.85, "HSE06": 0.85, "DD-PBE0": 0.86, "HISS": 0.88, "HSE06, relaxed": 0.85}, "barrier's_range_across_methods": {"eV": 0.04, "percent_of_their_mean": 4}, "zero-point_change_eV": -0.13, "rates": {"100 °C": {"prefactor_THz": 2800.0, "log10_of_the_rate_per_second": {"r²SCAN": 4.0, "HSE06": 4.0, "DD-PBE0": 3.9, "HISS": 3.5, "HSE06, relaxed": 4.0}, "range_in_decades": 0.5, "H's_rate_over_D's": 4.8}, "250 °C": {"prefactor_THz": 810.0, "log10_of_the_rate_per_second": {"r²SCAN": 6.8, "HSE06": 6.7, "DD-PBE0": 6.7, "HISS": 6.4, "HSE06, relaxed": 6.8}, "range_in_decades": 0.4, "H's_rate_over_D's": 3.1}, "400 °C": {"prefactor_THz": 430.0, "log10_of_the_rate_per_second": {"r²SCAN": 8.3, "HSE06": 8.3, "DD-PBE0": 8.2, "HISS": 8.0, "HSE06, relaxed": 8.3}, "range_in_decades": 0.3, "H's_rate_over_D's": 2.5}}}, {"hop": "the proton moves to another O", "saddles_on_the_way": 2, "H_moves_Å": [3.33], "film's_change": {"furthest_move": "O by 0.56 Å", "move_over_0.5_Å": "1 O and 1 In", "bonds_broken": "1 In–O", "bonds_made": "1 In–O"}, "saddle": {"its_unstable_mode_moves_most": "H", "hydrogen": [{"nearest_O_Å": 1.156, "next_O_Å": 1.32, "between_those_O_Å": 2.42, "nearest_O's_metals": "In at 2.11 Å (5 O), In at 2.14 Å (6 O), In at 2.29 Å (6 O)", "Bader_charge_e": 0.59}], "atoms_within_3.5_Å_of_the_moving_H_xyz": "H 0.00 0.00 0.00; O -0.08 -1.13 -0.24; O -0.38 1.27 -0.03; In -1.48 0.08 -1.59; In -1.41 -1.26 1.39; O 2.37 0.05 0.20; In 1.70 -1.23 -1.42; In 1.69 2.06 0.36; O 0.31 0.18 -2.71; O -2.76 -0.81 -0.13; O -1.56 0.54 2.49; O 0.76 -1.21 2.69; Ga 2.41 -0.78 1.83; In -1.36 2.62 1.43; O 1.63 1.43 2.50", "imaginary_wavenumber_cm⁻¹": 804}, "end": {"hydrogen_is": "a hydroxyl", "hydrogen": [{"nearest_O_Å": 0.999, "next_O_Å": 1.67, "between_those_O_Å": 2.55, "nearest_O's_metals": "In at 2.16 Å (5 O), In at 2.29 Å (6 O), In at 2.30 Å (6 O)", "Bader_charge_e": 0.6}]}, "end_over_the_start_eV": {"r²SCAN": 0.77, "HSE06": 0.82, "DD-PBE0": 0.82, "HISS": 0.93, "HSE06, relaxed": 0.78}, "barrier_eV": {"r²SCAN": 0.95, "HSE06": 0.98, "DD-PBE0": 0.99, "HISS": 1.09, "HSE06, relaxed": 0.96}, "barrier's_range_across_methods": {"eV": 0.13, "percent_of_their_mean": 13}, "zero-point_change_eV": -0.13, "rates": {"100 °C": {"prefactor_THz": 1300.0, "log10_of_the_rate_per_second": {"r²SCAN": 2.2, "HSE06": 2.0, "DD-PBE0": 1.8, "HISS": 0.5, "HSE06, relaxed": 2.1}, "range_in_decades": 1.8, "H's_rate_over_D's": 3.7}, "250 °C": {"prefactor_THz": 460.0, "log10_of_the_rate_per_second": {"r²SCAN": 5.5, "HSE06": 5.3, "DD-PBE0": 5.2, "HISS": 4.2, "HSE06, relaxed": 5.4}, "range_in_decades": 1.3, "H's_rate_over_D's": 2.6}, "400 °C": {"prefactor_THz": 260.0, "log10_of_the_rate_per_second": {"r²SCAN": 7.3, "HSE06": 7.1, "DD-PBE0": 7.0, "HISS": 6.3, "HSE06, relaxed": 7.2}, "range_in_decades": 1.0, "H's_rate_over_D's": 2.2}}}]}, {"charge": "−1", "start": {"hydrogen_is": "H on metal", "hydrogen": [{"nearest_O_Å": 2.281, "its_metals": "In at 1.73 Å (4 O), In at 2.01 Å (5 O)", "Bader_charge_e": -0.38}]}, "search": "43 relaxations at neighbouring places, 14 NEBs and 20 saddles", "ionising": "It can give electrons to the conduction band, as it becomes a hydroxyl. In r²SCAN the lowest such way found has its top 0.44 eV over the start. That is only an upper bound, and has no rate, since the band lies well over its true edge at this k-point. That way is lower than any hop that was found at this charge, so in r²SCAN it would probably ionise first.", "hops": [{"hop": "H moves among the metals", "saddles_on_the_way": 1, "H_moves_Å": [3.89], "film's_change": {"furthest_move": "O by 0.46 Å", "bonds_made": "1 In–O"}, "saddle": {"its_unstable_mode_moves_most": "H", "hydrogen": [{"nearest_O_Å": 2.058, "its_metals": "In at 1.73 Å (4 O), In at 2.21 Å (5 O)", "Bader_charge_e": -0.36}], "atoms_within_3.5_Å_of_the_moving_H_xyz": "H 0.00 0.00 0.00; In -1.41 0.12 0.99; O 0.96 0.68 -1.69; In 1.32 -1.36 -1.14; O 0.26 -0.09 2.48; In 1.81 2.06 -0.39; O -2.56 -1.09 -0.26; O -0.43 -2.01 -2.00; O 2.14 -1.90 0.67; Ga 1.78 -1.08 2.27; Ga -1.78 -2.65 -0.83; O 0.08 3.37 0.05; O -2.50 1.66 1.76", "imaginary_wavenumber_cm⁻¹": 105}, "end": {"hydrogen_is": "H on metal", "hydrogen": [{"nearest_O_Å": 2.328, "its_metals": "In at 1.87 Å (5 O), In at 2.00 Å (4 O)", "Bader_charge_e": -0.45}]}, "end_over_the_start_eV": {"r²SCAN": 0.32, "HSE06": 0.33, "DD-PBE0": 0.33, "HISS": 0.39}, "barrier_eV": {"r²SCAN": 0.92, "HSE06": 0.84, "DD-PBE0": 0.84, "HISS": 0.78, "HSE06, relaxed": 0.84}, "barrier's_range_across_methods": {"eV": 0.14, "percent_of_their_mean": 17}, "zero-point_change_eV": 0.01, "rates": {"100 °C": {"prefactor_THz": 0.73, "log10_of_the_rate_per_second": {"r²SCAN": -0.6, "HSE06": 0.5, "DD-PBE0": 0.5, "HISS": 1.3, "HSE06, relaxed": 0.5}, "range_in_decades": 1.9, "H's_rate_over_D's": 1.4}, "250 °C": {"prefactor_THz": 0.75, "log10_of_the_rate_per_second": {"r²SCAN": 3.0, "HSE06": 3.8, "DD-PBE0": 3.8, "HISS": 4.4, "HSE06, relaxed": 3.7}, "range_in_decades": 1.4, "H's_rate_over_D's": 1.3}, "400 °C": {"prefactor_THz": 0.76, "log10_of_the_rate_per_second": {"r²SCAN": 5.0, "HSE06": 5.6, "DD-PBE0": 5.6, "HISS": 6.0, "HSE06, relaxed": 5.6}, "range_in_decades": 1.1, "H's_rate_over_D's": 1.2}}, "notes": ["At the end, relaxing in HSE06 led to another structure, with a move of 0.5 Å, so that has no value."]}]}], "note_on_the_runs": "A run of rough relaxations has up to four, with the time of all and the steps of the longest.", "run_times": ["rough r²SCAN relaxations of a search, in our DFT code, 17 runs (181 atoms): 140 to 569 s each on 8 vCPUs (AMD EPYC, Intel Xeon).", "rough r²SCAN bands, with their saddles and descents, in our DFT code, 38 runs (181 atoms): 180 to 2,952 s each on 8 vCPUs (AMD EPYC, Intel Xeon).", "a rough r²SCAN saddle and its descents, in our DFT code (181 atoms): 741 s on 4 vCPUs (Intel Xeon).", "r²SCAN saddle search and single point, in our DFT code, 5 runs (181 atoms): 341 to 705 s each on 8 vCPUs (AMD EPYC, AMD EPYC 9755).", "single points in HSE06, DD-PBE0, HISS, with the search for lower states, in our DFT code (181 atoms): 42 s on one H100.", "HSE06 saddle search and single point, in our DFT code (181 atoms): 30 s on one H100.", "r²SCAN relaxation and single point, in our DFT code, 4 runs (181 atoms): 280 to 449 s each on 8 vCPUs (AMD EPYC, Intel Xeon).", "single points in HSE06, DD-PBE0, HISS, with the search for lower states, in our DFT code, 7 runs (181 atoms): 38 to 53 s each on one H200.", "HSE06 relaxation and single point, in our DFT code, 4 runs (181 atoms): 22 to 24 s each on one H200.", "the whole cell's rough r²SCAN force constants, by finite differences, in our DFT code, 5 runs (181 atoms): 187 to 195 s each on one H200.", "the whole cell's rough r²SCAN force constants, by finite differences, in our DFT code (181 atoms): 189 s on one H100.", "HSE06 saddle search and single point, in our DFT code, 3 runs (181 atoms): 28 to 73 s each on one H200."]}